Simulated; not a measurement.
{"formula": "Pd2Zn5", "space_group": "C2/c", "property": "Bader charges", "method": {"name": "r²SCAN, with Bader's analysis of the density", "program": "our DFT code", "known_error": "In our tests on over 100 crystals, our DFT code's and VASP's mean charges of an element differed by 0.01 e in the median, and by about 0.3 e at most, in perchlorates, where our DFT code's match a calculation with all the electrons."}, "notes": ["Sites are numbered by element in the order of the structure's list, and are given only where an element's atoms differ by 0.05 e or more.", "A Bader charge is not an oxidation state: in a salt it's usually smaller, and in an alloy it also counts how the atoms share the space.", "Our own script averages the atoms' charges, and gives any maximum of the density on a bond between two like atoms of a non-metal or metalloid to those atoms.", "Electrons between the atoms, as in an electride, count as an atom's unless the density has a maximum there."], "caution": "The crystal's structure or ground state is in some doubt; see the notes after the results.", "structure": {"cell": {"a": 12.209, "b": 4.647, "c": 6.942, "beta": 94.02}, "sites": [["Pd", "8f", 0.0798, 0.1776, 0.1069], ["Zn", "4e", 0, 0.6867, 0.25], ["Zn", "8f", 0.1354, 0.3252, 0.4615], ["Zn", "8f", 0.2152, 0.1574, 0.8243]], "relaxed_in": "r²SCAN", "starting_structure": "a calculated one from the Alexandria database"}, "values": {"mean_charges_e": {"Pd": -0.61, "Zn": 0.24}, "charges_of_unlike_sites_e": {"Zn1": 0.34, "Zn2": 0.25, "Zn3": 0.2}, "mean_basin_volumes_Å3": {"Pd": 17.3, "Zn": 12.7}}, "ground_state": {"method": "r²SCAN", "program": "our DFT code", "energy_above_hull_meV_per_atom": 33, "magnetic_order": "none"}, "notes_on_the_results": {"notes": ["The remaining notes are on the crystal's structure and ground state.", "Learned potentials relaxed some other structures of this formula and put them higher, and DFT didn't calculate them, so one may still be lower."]}, "run_times": {"this_property": ["Our DFT code, r²SCAN single point with Bader charges (14 atoms, 480 k-points): 26 s on 16 vCPUs (AMD EPYC)."]}}